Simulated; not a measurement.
{"formula": "LiNbO3", "space_group": "R3c", "property": "relaxed structure and ground state", "method": {"name": "r²SCAN0", "program": "dft", "in_general": "The crystal is relaxed with density functional theory in a plane-wave PAW code, using r²SCAN0, a hybrid of r²SCAN with a quarter of exact exchange, with spin. DFT starts from a learned potential's guess (PET-MAD or PET-OMat) where that lies near the starting structure, and from the starting structure too where the guess goes far. A few collinear magnetic orders are tried wherever a moment survives, and the relaxation keeps the starting symmetry unless such an order lowers it. All this is at 0 K, for perfectly ordered crystals, without zero-point energy, spin–orbit coupling, a Hubbard U or long-range dispersion forces. Here r²SCAN relaxes each crystal first and searches its magnetic orders. r²SCAN0 then relaxes it again on a coarser k-mesh, and its energy is corrected to the usual mesh by the change that r²SCAN shows between the two. In HSE06, where we tested it, that leaves an error of about 2 meV per atom in an insulator, and up to 20 in a metal. Where both functionals give a crystal no moments and a gap of over 0.15 eV, and r²SCAN shows that the coarser mesh displaces its structure, that is corrected in the same way."}, "structure": {"cell": {"a": 5.106, "c": 13.777}, "sites": [["Li", "6a", 0, 0, 0], ["Nb", "6a", 0, 0, 0.2182], ["O", "18b", 0.0459, 0.3434, 0.2814]], "relaxed_in": "r²SCAN0", "starting_structure": "a measured one from the Crystallography Open Database", "before_relaxation": {"space_group": "R3c", "cell": {"a": 5.151, "c": 13.865}, "sites": [["Li", "6a", 0, 0, 0], ["Nb", "6a", 0, 0, 0.2171], ["O", "18b", 0.0478, 0.3428, 0.2812]]}}, "values": {"volume_Å3_per_atom": 10.37, "density_g_per_cm3": 4.74, "formation_energy_eV_per_atom": -2.834, "band_gap_eV": 6.25, "least_direct_gap_eV": 6.31, "magnetic_order": "none"}, "measured": ["Measured at 300 K: a = 5.151 Å and c = 13.865 Å (Boysen and Altorfer, Acta Crystallographica B, 1994; COD 2101175). The relaxed volume is 2.4% smaller. In the measured cell, the relaxed fractional coordinates put every atom within 0.02 Å of its measured place."], "notes_on_the_results": {"notes": ["Relaxed LiNbO₃: space group R3c, 10 atoms in the primitive cell, 10.37 Å³ per atom, 4.74 g/cm³", "Neighbours: Li has 6 O (3 at 2.04 and 3 at 2.23 Å) [LiO₆ octahedron, angles 75 to 108°]. Nb has 6 O (3 at 1.86 and 3 at 2.12 Å) [NbO₆ octahedron, uneven bonds, angles 80 to 100°]. O has 2 Nb at 1.86 and 2.12 Å and 2 Li at 2.04 and 2.23 Å. The shortest Li–Nb distance is 3.01 Å, Li–Li 3.74 Å and Nb–Nb 3.74 Å.", "Formation energy: −2.834 eV per atom, from bcc Li (space group Im-3m), bcc Nb (space group Im-3m) and O₂ molecules.", "Magnetism: no moments.", "r²SCAN had relaxed the crystal to 10.58 Å³ per atom.", "Band gap (r²SCAN0): 6.25 eV, indirect, from a point near k = (0, 0, 0.38) to a point near k = (0.23, 0.38, 1). The least direct gap is 6.31 eV, at Γ. On this structure r²SCAN's gap is 4.12 eV, and its least direct gap is 4.18 eV. Here k is in the reciprocal axes of the conventional cell."]}, "run_times": {"this_calculation": ["r²SCAN single point, 4 runs (10 atoms): from 1 s (3×3×3 k-mesh) to 10 s (108 k-points, spin-polarised) on 4 vCPUs (AMD EPYC), summing to 21 s.", "r²SCAN relaxation (10 atoms, 108 k-points, 8 steps): 14 s on 4 vCPUs (AMD EPYC).", "r²SCAN0 relaxation (10 atoms, 3×3×3 k-mesh, 4 steps): 19 s on 16 vCPUs (AMD EPYC).", "r²SCAN single point with band energies, 3 runs (10 atoms, 108 k-points): from 5 s (bands at 30 k-points) to 16 s (bands at 66 k-points) on 4 vCPUs, summing to 26 s.", "r²SCAN0 single point with band energies (10 atoms, 4×4×4 k-mesh, bands at 5 k-points): 17 s on 16 vCPUs (AMD EPYC).", "Together these used 14 vCPU-minutes."]}}